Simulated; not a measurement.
{"formula": "Ba3In2O5F2", "space_group": "I4/mmm", "property": "dielectric response", "method": {"name": "r²SCAN perturbation theory, at 0 K", "program": "dft", "known_error": "In our tests against measurements, in r²SCAN, electronic permittivities of main-group and closed-shell compounds were typically 4% too high (65 crystals), and static ones from 20 to 40 were 16% off (20, mostly measured at room temperature)."}, "notes": ["The indices and the reflectance, at normal incidence, hold well below the gap and above the vibrations, and the polarisability is by Clausius and Mossotti's relation. A single permittivity is a mean over directions, and the single index and the reflectance follow from the mean electronic permittivity. The principal indices are listed lowest first, and the birefringence is their spread.", "Tensors have x along a and y in the plane of a and b, and a Born tensor is that of the atom at its site's listed position, with a row for each direction of the field. An element's sites are numbered in the structure's order.", "The listed frequencies are harmonic, at Γ and transverse, with each degenerate set given once. Stability away from Γ wasn't calculated.", "The remaining notes are on the crystal's structure and ground state.", "The gap of an oxide of Zn, Cd, In or tetravalent Sn in r²SCAN is often half the real one."], "structure": {"cell": {"a": 4.2, "c": 22.729}, "sites": [["Ba", "2a", 0, 0, 0], ["Ba", "4e", 0, 0, 0.1765], ["In", "4e", 0, 0, 0.4082], ["O", "2b", 0, 0, 0.5], ["O", "8g", 0, 0.5, 0.1039], ["F", "4e", 0, 0, 0.296]], "relaxed_in": "r²SCAN", "starting_structure": "a calculated one from the Materials Project"}, "values": {"static_permittivity": 22.5, "electronic_permittivity": 3.59, "ionic_permittivity": 18.9, "refractive_index": 1.89, "principal_refractive_indices": [1.834, 1.923, 1.923], "birefringence": 0.089, "reflectance_below_the_gap": 0.095, "electronic_polarisability_Å3_per_formula_unit": 22.2, "static_permittivity_tensor": [[25.0, 0, 0], [0, 25.0, 0], [0, 0, 17.5]], "electronic_permittivity_tensor": [[3.7, 0, 0], [0, 3.7, 0], [0, 0, 3.36]], "born_charges_e": [{"site": "Ba1", "mean": 2.59, "tensor": [[2.75, 0, 0], [0, 2.75, 0], [0, 0, 2.28]]}, {"site": "Ba2", "mean": 2.67, "tensor": [[2.53, 0, 0], [0, 2.53, 0], [0, 0, 2.95]]}, {"site": "In", "mean": 3.14, "tensor": [[3.44, 0, 0], [0, 3.44, 0], [0, 0, 2.53]]}, {"site": "O1", "mean": -2.17, "tensor": [[-2.03, 0, 0], [0, -2.03, 0], [0, 0, -2.45]]}, {"site": "O2", "mean": -2.27, "tensor": [[-2.83, 0, 0], [0, -2.29, 0], [0, 0, -1.68]]}, {"site": "F", "mean": -1.49, "tensor": [[-1.22, 0, 0], [0, -1.22, 0], [0, 0, -2.03]]}], "infrared_active_frequencies_cm-1": [57, 90, 102, 125, 130, 165, 214, 252, 340, 587, 684], "permittivity_that_each_adds": [4.74, 2.62, 5.7, 0.0, 0.08, 0.53, 1.92, 2.79, 0.11, 0.37, 0.05], "other_optical_frequencies_cm-1": [51, 113, 121, 150, 185, 189, 201, 235, 255, 403, 587], "highest_polar_longitudinal_frequency_cm-1": 705}, "ground_state": {"method": "r²SCAN", "program": "dft", "energy_above_hull_meV_per_atom": 10, "magnetic_order": "none"}, "notes_on_the_results": {"notes": ["Of the 18.9 that the ions add to the mean permittivity, 5.70 comes from the vibration at 102 cm⁻¹ (kinetic energy 51% F and 31% Ba), 4.74 from that at 57 cm⁻¹ (94% Ba) and 2.79 from that at 252 cm⁻¹ (88% O and 10% In). The polar vibrations' mean frequency, weighted by what each adds and taken over inverse squares, is 88 cm⁻¹.", "The lowest optical vibration's kinetic energy is 65% Ba and 24% In, and the highest one's 95% O.", "The structure's symmetry forbids piezoelectricity."]}, "run_times": {"this_property": ["r²SCAN DFPT Γ-point phonons, permittivity and Born charges with their ground state (12 atoms, 49 k-points, 49-point k-mesh for the density and further k-points of its own for the field's response): 19 s on 16 vCPUs (AMD EPYC)."]}}